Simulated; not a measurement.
{"formula": "SrMg6Ag2", "space_group": "P4/mmm", "property": "Bader charges", "method": {"name": "r²SCAN, with Bader's analysis of the density", "program": "our DFT code", "known_error": "In our tests on over 100 crystals, our DFT code's and VASP's mean charges of an element differed by 0.01 e in the median, and by about 0.3 e at most, in perchlorates, where our DFT code's match a calculation with all the electrons."}, "notes": ["Sites are numbered by element in the order of the structure's list, and are given only where an element's atoms differ by 0.05 e or more.", "A Bader charge is not an oxidation state: in a salt it's usually smaller, and in an alloy it also counts how the atoms share the space.", "Our own script averages the atoms' charges, and gives any maximum of the density on a bond between two like atoms of a non-metal or metalloid to those atoms.", "Electrons between the atoms, as in an electride, count as an atom's unless the density has a maximum there."], "values": {"mean_charges_e": {"Sr": 1.38, "Mg": 0.49, "Ag": -2.17}, "charges_of_unlike_sites_e": {"Mg1": -0.7, "Mg2": 0.01, "Mg3": 0.91}, "mean_basin_volumes_Å3": {"Sr": 21.4, "Mg": 18.0, "Ag": 42.8}}, "structure": {"cell": {"a": 4.517, "c": 10.534}, "sites": [["Sr", "1a", 0, 0, 0], ["Mg", "1b", 0, 0, 0.5], ["Mg", "1d", 0.5, 0.5, 0.5], ["Mg", "4i", 0, 0.5, 0.2883], ["Ag", "2h", 0.5, 0.5, 0.1316]], "relaxed_in": "r²SCAN", "starting_structure": "a calculated one from the Alexandria database"}, "ground_state": {"method": "r²SCAN", "program": "our DFT code", "energy_above_hull_meV_per_atom": 36, "magnetic_order": "none"}, "run_times": {"this_property": ["Our DFT code, r²SCAN single point with Bader charges (9 atoms, 432 k-points): 15 s on 4 vCPUs (AMD EPYC)."]}}